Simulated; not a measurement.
{"formula": "CaCuPuSe3", "space_group": "Cmcm", "property": "electric field gradients and quadrupole couplings", "method": {"name": "r²SCAN", "program": "dft", "known_error": "In our tests on 74 crystals, none a known magnet or with a U, 83 quadrupole couplings lay typically 10% from the measured ones, but small ones can be far off, and in four salts with nearly degenerate d orbitals Fe's Mössbauer splittings were mostly 1.6 to 3 times too large."}, "notes": ["The gradients are for atoms at rest. Vzz is the tensor's principal value of largest size. A coupling is the size of eQVzz/h, for the isotope's tabulated quadrupole moment Q (Stone, IAEA, INDC(NDS)-0833, 2021). A site's number counts its element's sites in the structure's order.", "Spin–orbit coupling is left out, which can move the gradients at and beside Pu. In our tests it moved some heavy elements' by next to nothing, and Bi's in Bi₂Se₃ by over half.", "The gradients are those of the magnetic state, whose order, uneven filling of the orbitals or slight distortion can give a site a gradient or an asymmetry that the structure's symmetry forbids. Where it makes a site's atoms differ, the largest is given. An NQR line leaves out the hyperfine field of that order, which would split it.", "The remaining notes are on the crystal's structure and ground state.", "A partly filled 5f shell has several states in r²SCAN, and a calculation can end in one that is up to 0.1 eV per atom above the lowest, with another gap and another ranking of the magnetic orders.", "r²SCAN puts the filled 5f levels of plutonium too high and the empty ones too low, so the real gap may be much wider than r²SCAN's.", "r²SCAN can choose the wrong magnetic order, or give one to a crystal that really has none."], "caution": "Some of these results are doubtful; see the notes after them.", "values": {"sites": {"Ca": {"Vzz_1e21_V_per_m2": -1.52, "asymmetry": 0.46, "isotope": "43Ca", "quadrupole_coupling_size_MHz": 1.5, "highest_NQR_line_MHz": 0.314}, "Cu": {"Vzz_1e21_V_per_m2": 1.05, "asymmetry": 0.82, "Vzz_axis": "along a", "isotope": "63Cu", "quadrupole_coupling_size_MHz": 5.57, "highest_NQR_line_MHz": 3.08}, "Pu": {"Vzz_1e21_V_per_m2": null}, "Se1": {"Vzz_1e21_V_per_m2": -9.95, "asymmetry": 0.86}, "Se2": {"Vzz_1e21_V_per_m2": 8.99, "asymmetry": 0.07}}}, "structure": {"cell": {"a": 4.032, "b": 13.212, "c": 10.901}, "sites": [["Ca", "4c", 0, 0.2436, 0.25], ["Cu", "4c", 0, 0.5252, 0.25], ["Pu", "4a", 0, 0, 0], ["Se", "4c", 0, 0.9129, 0.25], ["Se", "8f", 0, 0.3562, 0.5794]], "relaxed_in": "r²SCAN", "starting_structure": "a calculated one from the Alexandria database"}, "ground_state": {"method": "r²SCAN", "program": "dft", "energy_above_hull_meV_per_atom": 14, "magnetic_order": "ferromagnetic", "kind_of_order_is_decided_in_this_method": false}, "notes_on_the_results": {"notes": ["In 10²¹ V/m², Vzz comes out as +15.5 (asymmetry 0.15) at Pu. That isn't given as a value, since the f shell may be partly filled, and this calculation can't be relied on for which of its orbitals are filled.", "By Löwdin's projections, Cu's d orbitals hold 9.78 electrons, and dxy + dx²−y² − (dxz + dyz)/2 − dz² is −0.02, with z along the axis of Vzz. These counts move charge from anions to cations, so they compare only between sites with like neighbours, and to about 0.03 electron. A positive imbalance makes Vzz more positive, but uneven p orbitals, which aren't counted, often outweigh it.", "Where the asymmetry is near 1, Vzz's sign and axis say little.", "The remaining notes are on the crystal's structure and ground state.", "The ground state's moments on plutonium are the spins alone, without the orbital moments that spin–orbit coupling brings. The real moments on plutonium, and their order, may be quite different, or they may vanish.", "The magnetic order is undecided, since the lowest states are too close to rank with confidence.", "The magnetic order is in doubt, since the runs that ranked the orders may have filled the orbitals differently."]}, "run_times": {"this_property": ["r²SCAN single point with electric field gradients (12 atoms, 162 k-points, spin-polarised): 5.9 min on 16 vCPUs (Intel Xeon).", "r²SCAN single point (12 atoms, 162 k-points, spin-polarised): 7.3 min on 16 vCPUs (Intel Xeon).", "Together these used 3.5 vCPU-hours."]}}